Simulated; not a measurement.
{"formula": "Fr5Br4Cl", "space_group": "Immm", "property": "band gap", "method": {"name": "HSE06, without phonons or spin–orbit coupling, but for the values that name the coupling", "program": "dft"}, "notes": ["The change that spin–orbit coupling makes to the gap is from HSE06 made self-consistent with it.", "Coordinates of k are in the reciprocal axes of the conventional cell.", "The remaining notes are on the crystal's structure and ground state.", "Nearly all the compounds of Fr from which the hull is built are copies of like elements' compounds, so a missing competing phase is likelier than usual."], "values": {"band_gap_eV": 5.01, "gap_type": "direct", "valence_top_at": "Γ", "conduction_bottom_at": "Γ", "least_direct_gap_eV": 5.01, "band_gap_with_spin_orbit_eV": 4.79, "gap_type_with_spin_orbit": "indirect", "least_direct_gap_with_spin_orbit_eV": 4.9}, "structure": {"cell": {"a": 5.161, "b": 7.314, "c": 25.858}, "sites": [["Fr", "2a", 0, 0, 0], ["Fr", "4i", 0, 0, 0.2018], ["Fr", "4i", 0, 0, 0.4056], ["Br", "4j", 0.5, 0, 0.1004], ["Br", "4j", 0.5, 0, 0.3035], ["Cl", "2d", 0.5, 0, 0.5]], "relaxed_in": "r²SCAN+rVV10", "starting_structure": "a guess, made by putting other elements into another crystal's structure, with its cell estimated from like compounds, by learned potentials and a fit to DFT's volumes"}, "ground_state": {"method": "r²SCAN+rVV10", "program": "dft", "energy_above_hull_meV_per_atom": 56, "band_gap_eV": 4.33, "band_gap_with_spin_orbit_eV": 4.13, "magnetic_order": "none"}, "notes_on_the_results": {"notes": ["The valence bands are as high at the zone-boundary point k = (0, 0, 1), to within 0.01 eV."], "on_the_method": {"known_error": "In our tests on ten ionic halides to which it gave 4 to 6 eV, HSE06 was 1.1 to 2.6 eV narrower than the measured band gap."}}, "run_times": {"this_property": ["HSE06 single point with band energies, 2 runs (10 atoms, 15 k-points): 11 s (bands at 2 k-points) and 14 s (bands at 7 k-points) on 32 vCPUs (Intel Xeon).", "HSE06+SOC single point with band energies (10 atoms, 15 k-points, bands at 2 k-points): 27 min on 32 vCPUs (Intel Xeon).", "Together these used 14 vCPU-hours."]}}